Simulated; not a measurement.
{"formula": "Ba3Cu3Sc4O12", "space_group": "I4/mcm", "property": "surface energy and band edges", "of": {"face": "(1 0 0)", "terminations": ["ScO, with ScO at 0.27 Å beneath it as cut", "Ba, with 2 O at 1.13 Å beneath it as cut"]}, "method": {"name": "r²SCAN on a slab", "program": "dft"}, "notes": ["The slab's two sides differ, so its energy and stress are their means, and any pair of numbers is in the order of the terminations.", "The slab is bare and stoichiometric. A learned potential (PET-OMat) chose its cut.", "The remaining notes are on the crystal's structure and ground state.", "r²SCAN can choose the wrong magnetic order, or give one to a crystal that really has none."], "caution": "Some of these results are doubtful; see the notes after them.", "structure": {"cell": {"a": 11.912, "c": 8.38}, "sites": [["Ba", "4c", 0, 0, 0], ["Ba", "8h", 0.223, 0.723, 0], ["Cu", "4b", 0, 0.5, 0.25], ["Cu", "8h", 0.3957, 0.8957, 0], ["Sc", "16j", 0.2416, 0, 0.25], ["O", "16i", 0.1277, 0.1277, 0.25], ["O", "16k", 0.0018, 0.264, 0], ["O", "16l", 0.1155, 0.6155, 0.2695]], "relaxed_in": "r²SCAN", "starting_structure": "a calculated one from the Materials Project", "slab": {"atoms": 132, "thickness_A": 17.9, "surface_cell": {"a": 8.38, "b": 11.91, "gamma": 90.0}}}, "values": {"mean_surface_energy_J_per_m2": null, "ionisation_energy_eV": null, "electron_affinity_eV": null}, "ground_state": {"method": "r²SCAN", "program": "dft", "energy_above_hull_meV_per_atom": 0, "magnetic_order": "ferromagnetic", "kind_of_order_is_decided_in_this_method": false}, "notes_on_the_results": {"notes": ["As cut, the slab has an electric field inside, from a polar cut or from charge that passes between its sides, and it wasn't relaxed. Another termination of this face needn't have one. Such a field tilts a slab's levels, and makes its energy depend on its thickness. So its figures are unreliable, and none is given as a value.", "The cut breaks 18.0 Ba–O (2.68 to 3.31 Å), 8.0 Sc–O (2.04 to 2.19 Å) and 2.0 Cu–O (1.99 Å) bonds per nm², besides 8.0 Ba–O (3.34 Å) contacts, for the two new faces together.", "The remaining notes are on the crystal's structure and ground state.", "The magnetic order is undecided, since the lowest states are too close to rank with confidence.", "The gap depends on the order: in r²SCAN and on the same k-points, another state, with opposed spins and no net moment, has a gap that is 0.18 eV wider.", "Without a U, the gap in r²SCAN of a compound with moments on an open d shell can be several times too narrow."], "on_the_method": {"known_error": "None applies, since it gives no value."}}, "run_times": {"this_property": ["The learned potential PET-OMat, first guess at the structure, which DFT may not use (44 atoms): 12 s on 4 vCPUs (AMD EPYC).", "The learned potential PET-OMat, screening and relaxations of candidate slabs, 6 runs: from 8 s (at most 96 atoms) to 7.9 min (at most 200 atoms, 9 faces) on 16 vCPUs (AMD EPYC), summing to 16 min.", "r²SCAN single point, 28 runs (spin-polarised): from 13 s (44 atoms, 3×3×3 k-mesh) to 24 min (132 atoms, 35 k-points, cell with vacuum) on 16 vCPUs, summing to 3.2 h.", "r²SCAN single point, 3 runs (spin-polarised): from 8.7 min (44 atoms, 400 k-points) to 36 min (132 atoms, 36 k-points, cell with vacuum) on 32 vCPUs (Intel Xeon), summing to 75 min.", "r²SCAN relaxation in a fixed cell, 7 runs (spin-polarised, cell with vacuum): from 2.5 min (88 atoms, 4 k-points, 6 steps) to 38 min (132 atoms, 9 k-points, 9 steps) on 16 vCPUs (Intel Xeon), summing to 89 min.", "r²SCAN single point with band energies, 4 runs (spin-polarised): from 23 s (44 atoms, 3×3×3 k-mesh, bands at 1 k-point) to 20 min (132 atoms, 12 k-points, bands at 17 k-points, cell with vacuum) on 16 vCPUs (Intel Xeon), summing to 55 min.", "HSE06 single point with band energies (44 atoms, 3×3×3 k-mesh, bands at 1 k-point, spin-polarised): 46 s on 32 vCPUs (AMD EPYC).", "HSE06 single point, 3 runs (88 atoms, spin-polarised, cell with vacuum): from 10 min (4 k-points) to 27 min (6 k-points) on 16 vCPUs, summing to 56 min.", "Together these used 149 vCPU-hours.", "These runs were for 7 cuts of its faces together."]}}